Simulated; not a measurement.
{"what": "The passage of one Re atom through monolayer 1T-HfS₂ with one S vacancy in the upper face.", "series": ["Metals through monolayer 1T-HfS₂ with one S vacancy in the upper face (the metal changes)", "Re through openings in monolayer 1T-HfS₂ (the opening changes)", "Re through sheets with one chalcogen vacancy in the upper face (the sheet changes)"], "method": "Plane-wave PAW DFT in our DFT code, with a smooth cutoff about 420 eV, Gaussian smearing of 0.01 eV, a dipole correction and a search for lower electronic states at each minimum and top. Structures, and every value that names no other method, are from r²SCAN+rVV10 on Γ alone, at its own lattice constant. The values of HSE06+rVV10, rev-vdW-DF2, RPBE are single points at those structures, and not their own minima or saddles. HSE06's rVV10 has our DFT code's own fitted damping. RPBE has no dispersion. Each value under energies includes the change that r²SCAN+rVV10 gave on a Γ-centred 3×3 k-mesh. The periodic cell is neutral, with one guest, and the sheet free-standing, with no substrate, metal film or field. Energies are static, with no zero-point or thermal terms, and with collinear spin and no spin–orbit coupling.", "search": "The learned potential PET-MAD-S 1.6 proposed the structures: it dropped the atom on up to ten spots of each face (or of one, where they're alike) and put it at 16 random places in the sheet, all within 2.7 Å of the defect's middle, and relaxed 15 ways through, of which 2 had their minima relaxed in DFT. The minima and tops given here were then relaxed in r²SCAN+rVV10, with every atom free and the cell fixed, the tops by a climbing elastic band. The atom was also dropped into the widest channel in r²SCAN+rVV10 itself. The path is the lowest over all those hops, which may be joined through copies by symmetry. Hops that looked far lower than the highest weren't climbed. No path was tried on which the atom stays behind in place of one of the sheet's, so a lower route may exist.", "lab_check": "The barriers are unchecked, as we found no measured one for a metal's passage through a known opening. Against related measurements, mostly on supported sheets or bulk crystals, r²SCAN+rVV10 missed two of our marks. Taking a top under the free atom's energy plus 0.3 eV as passable, it gave 4 of 5 reported outcomes (3 of them inferred with DFT's help), but not the only one that was blocked, Au at bilayer silica. For K on graphene it gave a binding 46% (0.46 eV) stronger, and a height just over 7% lower, than those on graphite, against marks of 25% and 7%. It met our marks on 6 bond lengths in graphene's holes (1.2% off on average; 4 are EXAFS fits of N-doped carbon powders) and on adatoms' sites and magnetism (5 of 6 right, but not Co's site).", "known_errors": "The search can miss a lower path or minimum. A second one, with other random starts and twice the effort, moved 5 of 58 random cases' barriers by over 0.1 eV: one down by 0.4 eV (53%), and four up by 8 to 14%. Another learned potential led DFT to a barrier over 0.1 eV lower in 2 of 27 (by 4 to 5%), and to such a deeper minimum in 1 of 28 (by 7% of its binding). Cells about twice as large moved 10 barriers by 0.05 eV on average (1.5% of their mean, but 45% of the smallest), and their binding energies by up to 7%, though the cases that depend most on the k-mesh weren't among them. In 4 cases VASP, on the same structures, differed by up to 0.02 eV in the barrier (at most 8%) and up to 0.13 eV in the binding energy (29% of that one).", "definitions": "A minimum counts if the guest has pulled none of the sheet's atoms from its place and lies within 3.5 Å of the defect's axis, or else only where no other was found. A landing is the lowest such one that an atom dropped from that side relaxed into, which can lie within the sheet, or at which the proposed paths stopped at over 1.9 Å from the middle on that side, if the way from there has the same top. A barrier is the path's top over that landing, so it leaves out the energy to get away again afterwards. The binding energy is the free atom's and the empty sheet's, less that of the deepest minimum that counts, which needn't lie on the path. A height is over the sheet's middle plane, as that lies about the atom. The solid metal is hcp Re.", "empty_sheet": {"cell": "Hf16S31", "unstrained_lattice_constant_A": 3.633, "faces_are_alike": false, "widest_straight_channel_radius_to_the_nuclei_A": 2.03, "cell_moment_muB": {"r²SCAN+rVV10": 0.0, "HSE06+rVV10": 0.0, "rev-vdW-DF2": 0.0, "RPBE": 0.0}, "highest_filled_and_lowest_empty_level_from_the_upper_vacuum_eV": {"r²SCAN+rVV10": [-5.13, -4.97], "HSE06+rVV10": [-5.17, -4.81]}, "about": "This is the lowest form that was found from starts near the plain cut. One whose atoms have hopped to other sites could be lower.", "largest_move_as_the_opening_relaxed_A": 0.41}, "free_atom_moment_muB": {"r²SCAN+rVV10": 5.0, "HSE06+rVV10": 5.0, "rev-vdW-DF2": 5.0, "RPBE": 5.0}, "energies": {"barrier_from_above_eV": {"r²SCAN+rVV10": 1.65, "HSE06+rVV10": 1.74, "rev-vdW-DF2": 1.45, "RPBE": 1.61}, "barrier_from_below_eV": {"r²SCAN+rVV10": 2.09, "HSE06+rVV10": 2.21, "rev-vdW-DF2": 1.79, "RPBE": 1.92}, "binding_energy_eV": {"r²SCAN+rVV10": 4.91, "HSE06+rVV10": 4.76, "rev-vdW-DF2": 4.97, "RPBE": 4.05}, "top_over_the_free_atom_eV": {"r²SCAN+rVV10": -2.82, "HSE06+rVV10": -2.55, "rev-vdW-DF2": -3.17, "RPBE": -2.13}, "deepest_minimum_over_the_solid_metal_eV": {"r²SCAN+rVV10": 3.05}, "top_over_the_solid_metal_eV": {"r²SCAN+rVV10": 5.14}, "deepest_minimum_over_an_adatom_on_the_perfect_sheet_eV": {"r²SCAN+rVV10": -1.07, "HSE06+rVV10": -1.2, "rev-vdW-DF2": -0.68, "RPBE": -0.75}, "top_over_an_adatom_on_the_perfect_sheet_eV": {"r²SCAN+rVV10": 1.02, "HSE06+rVV10": 1.0, "rev-vdW-DF2": 1.11, "RPBE": 1.17}}, "agreement": {"barrier_from_above": "The 4 functionals span 0.29 eV (18% of r²SCAN+rVV10's value), and agree on the sign.", "binding_energy": "The 4 functionals span 0.92 eV (19% of r²SCAN+rVV10's value), and agree on the sign.", "top_over_the_free_atom": "The 4 functionals span 1.04 eV (37% of r²SCAN+rVV10's value), and agree on the sign."}, "rates": {"about": "log₁₀ of the passages a second of an atom at the upper landing, by Arrhenius's law with an assumed, and not calculated, attempt frequency of 10¹³ per second. It leaves out getting away on the far side, and the atom's leaving by easier ways.", "at_100_C": {"r²SCAN+rVV10": -9.3, "HSE06+rVV10": -10.5, "rev-vdW-DF2": -6.6, "RPBE": -8.7, "spread_in_decades": 3.9}, "at_400_C": {"r²SCAN+rVV10": 0.6, "HSE06+rVV10": 0.0, "rev-vdW-DF2": 2.1, "RPBE": 0.9, "spread_in_decades": 2.2}}, "landing_from_above": {"height_A": 1.65, "nearest_neighbours_A": {"S": [2.45, 2.48, 2.62], "Hf": [2.48, 2.83, 2.96]}, "guest_hirshfeld_moment_muB": 0.69, "guest_bader_charge_e": -0.32, "sheet_bonds_opened": ["Hf–S from 2.57 to 3.67 Å"], "largest_move_of_a_sheet_atom_A": 0.9, "cell_moment_muB": {"r²SCAN+rVV10": 1.0, "HSE06+rVV10": 1.0, "rev-vdW-DF2": 1.0, "RPBE": 1.0}, "highest_filled_and_lowest_empty_level_from_the_upper_vacuum_eV": {"r²SCAN+rVV10": [-5.65, -4.96], "HSE06+rVV10": [-5.88, -4.78]}}, "landing_from_below": {"height_A": -1.68, "nearest_neighbours_A": {"S": [2.3, 2.3, 2.3], "Hf": [2.77, 2.77, 2.77]}, "guest_hirshfeld_moment_muB": 1.27, "guest_bader_charge_e": 0.02, "largest_move_of_a_sheet_atom_A": 0.34, "cell_moment_muB": {"r²SCAN+rVV10": 3.0, "HSE06+rVV10": 3.0, "rev-vdW-DF2": 3.0, "RPBE": 3.0}, "about_the_moments": "On the finer k-mesh r²SCAN+rVV10 gives the cell 1.22 μB, so these moments, and the splitting of any levels, come partly from the coarser one.", "highest_filled_and_lowest_empty_level_from_the_upper_vacuum_eV": {"r²SCAN+rVV10": [-5.22, -5.08], "HSE06+rVV10": [-5.26, -4.94]}}, "top_of_the_path": {"height_A": 0.03, "nearest_neighbours_A": {"Hf": [2.4, 2.54, 2.76, 3.26], "S": [2.42, 2.45, 2.5]}, "guest_hirshfeld_moment_muB": 0.44, "guest_bader_charge_e": -0.33, "sheet_bonds_opened": ["Hf–S from 2.51 to 3.93 Å", "Hf–S from 2.51 to 3.27 Å", "Hf–S from 2.57 to 3.66 Å"], "largest_move_of_a_sheet_atom_A": 1.43, "cell_moment_muB": {"r²SCAN+rVV10": 1.0, "HSE06+rVV10": 1.0, "rev-vdW-DF2": 1.0, "RPBE": 1.0}, "highest_filled_and_lowest_empty_level_from_the_upper_vacuum_eV": {"r²SCAN+rVV10": [-5.35, -4.89], "HSE06+rVV10": [-5.58, -4.74]}, "energy_of_bending_the_sheet_alone_eV": 4.41}, "path": {"about": "From above to below, in r²SCAN+rVV10, without the finer mesh. Energies count from the landing from above, and the images' include the smearing's entropy.", "steps": [{"minimum_eV": 0.0, "height_A": 1.65, "nearest_neighbours_A": {"S": [2.45, 2.48, 2.62], "Hf": [2.48, 2.83, 2.96]}}, {"hop": "climbed", "top_eV": 0.12, "images_height_A": [1.65, 1.66, 1.69, 1.77, 1.81], "images_eV": [0.0, 0.03, 0.1, 0.12, 0.12], "images_cell_moment_muB": [1.0, 1.0, 1.0, 1.0, 1.0]}, {"minimum_eV": 0.12, "height_A": 1.81, "nearest_neighbours_A": {"S": [2.43, 2.43], "Hf": [2.59, 2.64, 3.39]}}, {"hop": "climbed", "top_eV": 0.43, "images_height_A": [1.81, 1.67, 1.61, 1.13, 1.07], "images_eV": [0.12, 0.03, 0.06, 0.43, 0.28], "images_cell_moment_muB": [1.0, 1.0, 1.0, 1.0, 1.0], "its_dips_relaxed": [{"minimum_eV": 0.0, "height_A": 1.65, "nearest_neighbours_A": {"S": [2.45, 2.48, 2.62], "Hf": [2.48, 2.83, 2.96]}}]}, {"minimum_eV": 0.28, "height_A": 1.07, "nearest_neighbours_A": {"S": [2.43, 2.45, 2.52, 2.57], "Hf": [2.59, 2.79, 2.88]}}, {"hop": "climbed", "top_eV": 1.57, "images_height_A": [1.07, 1.08, 1.09, 0.62, 0.03, -0.87, -1.23, -1.2, -1.68], "images_eV": [0.28, 0.35, 0.65, 1.43, 1.57, 0.52, 0.26, 0.09, -0.4], "images_cell_moment_muB": [1.0, 1.0, 1.0, 1.0, 1.0, 1.0, 1.0, 1.0, 3.0]}, {"minimum_eV": -0.4, "height_A": -1.68, "nearest_neighbours_A": {"S": [2.3, 2.3, 2.3], "Hf": [2.77, 2.77, 2.77]}}], "crosses_this_far_from_the_axis_A": 0.8, "higher_paths_tops_eV": [2.0]}, "structures": {"about": "Cartesian positions in Å, from r²SCAN+rVV10, of the guest and of 24 of the sheet's atoms about its way.", "cell": [[14.533, 0.0, 0.0], [-7.267, 12.586, 0.0], [0.0, 0.0, 17.0]], "empty": ["Hf -2.09 1.21 -0.27", "S -1.76 -1.01 -1.39", "Hf -3.67 4.26 0.06", "S -1.82 3.06 1.38", "S -3.79 2.19 -1.58", "Hf 0.00 -2.41 -0.27", "S 1.74 -3.10 1.38", "S 0.00 -4.37 -1.58", "Hf 2.09 1.21 -0.27", "S 3.56 0.04 1.38", "S 1.76 -1.01 -1.39", "Hf 0.00 4.20 0.01", "S 1.82 3.06 1.38", "S 0.00 2.03 -1.39", "S -1.83 5.25 -1.41", "Hf 3.64 -2.10 0.01", "S 3.79 2.19 -1.58", "Hf -5.52 1.04 0.06", "S -3.56 0.04 1.38", "S -5.46 -1.04 -1.41", "Hf -1.86 -5.30 0.06", "Hf -3.64 -2.10 0.01", "S -1.74 -3.10 1.38", "S -3.63 -4.21 -1.41"], "landing_from_above": ["Re -0.40 -1.01 1.30", "Hf -1.71 0.93 -0.29", "S -2.07 -1.02 -1.97", "Hf -3.63 4.18 0.07", "S -1.83 3.01 1.38", "S -3.71 2.09 -1.40", "Hf -0.01 -2.03 -0.93", "S 1.52 -2.79 1.16", "S -0.01 -4.47 -1.67", "Hf 1.62 0.83 0.15", "S 3.56 -0.09 1.53", "S 2.04 -0.89 -1.73", "Hf -0.02 4.14 0.11", "S 1.73 3.03 1.54", "S 0.13 2.13 -1.45", "S -1.82 5.25 -1.35", "Hf 3.65 -2.08 -0.08", "S 3.58 2.07 -1.25", "Hf -5.65 1.19 -0.11", "S -2.75 -0.27 1.59", "S -5.44 -1.00 -1.33", "Hf -1.84 -5.25 -0.08", "Hf -3.51 -2.08 -0.09", "S -1.64 -3.13 1.23", "S -3.67 -4.24 -1.43"], "landing_from_below": ["Re 0.00 0.00 -1.82", "Hf -1.98 1.14 -0.25", "S -1.98 -1.14 -1.61", "Hf -3.64 4.23 0.05", "S -1.80 3.04 1.39", "S -3.74 2.16 -1.54", "Hf 0.00 -2.28 -0.26", "S 1.73 -3.08 1.38", "S 0.00 -4.32 -1.55", "Hf 1.98 1.14 -0.25", "S 3.53 0.04 1.39", "S 1.98 -1.14 -1.61", "Hf 0.00 4.19 0.01", "S 1.80 3.04 1.39", "S 0.00 2.29 -1.61", "S -1.84 5.28 -1.39", "Hf 3.63 -2.10 0.01", "S 3.74 2.16 -1.54", "Hf -5.49 1.03 0.05", "S -3.53 0.04 1.38", "S -5.49 -1.05 -1.39", "Hf -1.85 -5.27 0.05", "Hf -3.63 -2.10 0.01", "S -1.73 -3.08 1.38", "S -3.66 -4.23 -1.39"], "top_of_the_path": ["Re -0.77 -0.06 0.03", "Hf -2.37 1.36 1.13", "S -1.83 -1.13 -1.86", "Hf -3.68 4.30 0.17", "S -1.80 3.59 1.88", "S -3.56 2.01 -0.93", "Hf 0.16 -2.28 -0.79", "S 1.77 -3.13 1.06", "S 0.02 -4.53 -1.82", "Hf 1.79 0.95 -0.11", "S 3.55 -0.14 1.34", "S 2.07 -1.01 -1.80", "Hf -0.01 4.08 0.08", "S 1.81 3.00 1.48", "S -0.20 1.94 -1.25", "S -1.85 5.13 -1.35", "Hf 3.69 -2.15 -0.25", "S 3.63 2.11 -1.46", "Hf -5.59 1.03 0.24", "S -4.07 -0.17 1.89", "S -5.42 -0.88 -1.34", "Hf -1.80 -5.45 -0.30", "Hf -3.45 -1.92 -0.07", "S -1.34 -2.17 1.25", "S -3.57 -4.10 -1.40"]}, "run_times": ["relaxation with r²SCAN+rVV10 in our DFT code (3 atoms): 8 s on 8 vCPUs (AMD EPYC).", "starting structures, relaxed by the learned potential PET-MAD-S 1.6 (47 atoms): 39 s on 4 vCPUs (AMD EPYC).", "r²SCAN+rVV10 relaxations in our DFT code, with searches for lower electronic states, 28 runs (47 to 48 atoms): 51 to 1,310 s each on 16 vCPUs (AMD EPYC, AMD EPYC 9755, Intel Xeon, Intel Xeon 6975P-C).", "a search for resting places and paths, by the learned potential PET-MAD-S 1.6 (48 atoms): 627 s on 8 vCPUs (Intel Xeon).", "r²SCAN+rVV10 climbing elastic band in our DFT code, with a search for lower electronic states at its top, 7 runs (48 atoms): 446 to 1,583 s each on 16 vCPUs (AMD EPYC, Intel Xeon).", "single points in our DFT code, with searches for lower electronic states, by r²SCAN+rVV10, rev-vdW-DF2, RPBE, 5 runs (1 to 48 atoms): 47 to 569 s each on 16 vCPUs (AMD EPYC).", "HSE06+rVV10 single point in our DFT code, started from r²SCAN+rVV10's, with searches for lower electronic states, 3 runs (48 atoms): 21 to 31 s each on one H100.", "single points in our DFT code, with searches for lower electronic states, by r²SCAN+rVV10 (47 atoms): 98 s on 16 vCPUs (AMD EPYC).", "HSE06+rVV10 single point in our DFT code, started from r²SCAN+rVV10's, with searches for lower electronic states, 2 runs (1 to 47 atoms): 14 to 31 s each on one H200.", "r²SCAN+rVV10 relaxation of the solid metal in our DFT code (2 atoms): 32 s on 8 vCPUs (AMD EPYC)."]}